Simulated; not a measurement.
{"material": "amorphous Al₈₅Hf₁₅ oxide", "nominal_atomic_percent": {"Al": 33.01, "Hf": 5.83, "O": 61.17}, "how_its_cells_were_made": "The learned potential PET-MAD-S 1.6 cooled 6 melts of about 103 atoms (starting temperature 3100 to 3700 K) at 69 to 81 K/ps, with its pressure corrected to DFT's, to 45% of their starting temperature, and then to 300 K in a few ps. VASP, in r²SCAN+rVV10 without spin, then relaxed each glass's atoms and volume at 0 K. Springs kept the hot anions from pairing. So fast a quench leaves more disorder than a real glass has, and the composition may really crystallise or unmix.", "cell": "Number 3 of 6. One cell's values scatter about the glass's.", "atoms_in_the_cell": {"Al": 34, "Hf": 6, "O": 63}, "structure": {"method": "A learned potential's quench, last relaxed in r²SCAN+rVV10 by our DFT code.", "cubic_cell_side_angstrom": 10.398, "positions_angstrom": {"Al": [[0.55, 2.5, 7.92], [0.49, 5.61, 8.03], [6.85, 9.4, 7.57], [2.76, 4.7, 9.71], [8.36, 2.57, 8.65], [7.27, 7.79, 4.64], [4.48, 6.54, 4.33], [9.9, 1.28, 3.75], [4.64, 8.84, 2.28], [2.05, 0.68, 5.7], [10.02, 7.0, 5.19], [9.5, 8.45, 2.66], [1.75, 8.38, 7.46], [1.88, 3.4, 2.36], [4.5, 1.28, 3.47], [9.63, 9.8, 6.35], [7.09, 10.33, 3.16], [1.95, 7.64, 2.88], [7.73, 6.14, 8.74], [4.28, 10.11, 7.49], [0.15, 10.33, 9.46], [2.93, 3.42, 7.07], [4.35, 3.57, 1.54], [2.59, 7.23, 0.1], [9.42, 3.7, 2.54], [5.18, 6.54, 0.79], [2.38, 6.29, 5.83], [8.62, 1.03, 0.87], [7.04, 4.76, 4.24], [9.3, 3.93, 5.74], [3.07, 10.05, 10.02], [5.36, 7.26, 7.1], [4.24, 3.59, 4.78], [1.46, 0.1, 2.11]], "Hf": [[10.24, 6.05, 0.75], [5.63, 1.09, 10.4], [6.83, 1.67, 5.85], [7.13, 4.23, 0.68], [7.52, 8.64, 0.07], [5.69, 3.9, 8.1]], "O": [[7.15, 0.2, 1.42], [3.66, 7.39, 1.65], [7.89, 8.79, 3.3], [1.5, 0.16, 0.26], [5.62, 0.24, 6.54], [0.15, 7.28, 3.48], [1.92, 1.93, 7.01], [8.05, 0.93, 4.28], [5.57, 7.65, 3.66], [1.94, 6.54, 7.64], [10.05, 1.63, 9.14], [0.29, 9.48, 7.88], [1.19, 7.73, 5.79], [9.31, 1.97, 2.12], [2.75, 6.52, 3.99], [4.27, 10.04, 0.86], [7.54, 3.74, 5.61], [0.6, 4.6, 2.3], [7.68, 7.96, 8.59], [3.23, 1.37, 4.67], [4.01, 0.72, 8.96], [3.45, 3.61, 3.15], [4.07, 6.85, 6.05], [5.4, 4.98, 1.65], [3.93, 6.11, 9.96], [6.56, 8.16, 6.18], [9.13, 4.4, 0.8], [6.82, 2.23, 7.84], [6.21, 5.84, 7.7], [2.74, 9.75, 6.72], [4.68, 3.09, 6.49], [9.03, 8.36, 5.58], [5.02, 8.64, 8.1], [5.36, 10.16, 3.35], [2.57, 9.34, 2.89], [7.66, 4.11, 2.73], [5.45, 3.23, 10.14], [2.75, 3.65, 0.75], [0.29, 0.48, 5.31], [6.88, 6.15, 10.36], [1.21, 7.61, 1.25], [10.23, 10.05, 2.71], [8.96, 7.58, 1.19], [2.7, 4.47, 5.69], [4.89, 1.92, 1.81], [9.87, 3.13, 4.28], [1.47, 5.84, 10.01], [9.55, 6.14, 9.06], [2.47, 8.56, 9.26], [6.69, 10.17, 9.3], [9.2, 9.97, 0.07], [8.07, 6.2, 4.52], [7.72, 4.27, 8.92], [1.29, 4.02, 8.3], [5.32, 5.01, 4.5], [5.92, 8.15, 1.11], [3.72, 3.97, 8.49], [10.12, 5.46, 6.27], [8.16, 0.15, 6.94], [9.44, 2.92, 7.17], [7.7, 2.18, 10.33], [5.61, 2.34, 4.32], [1.37, 1.74, 2.71]]}}, "density": {"method": "The volume that VASP's r²SCAN+rVV10 gave after the learned potential's quench.", "known_error": "It was 4% from the measured density (root mean square) in 45 oxide glasses and dense films.", "g_per_cm3": 4.43}, "thermal_conductivity": {"method": "Calculated by the harmonic theory of Allen and Feldman, in r²SCAN+rVV10 without spin, by our plane-wave PAW DFT code. That relaxed the cell's atoms again at its volume, to 0.003 eV/Å, and found its force constants by perturbation theory, at 500 eV and Γ. They were interpolated to 4×4×4 wavevectors, with the long-ranged forces of the Born charges. A mode's diffusivity sums its couplings to the others by the heat flux, and we gave that sum's delta function a Gaussian's standard deviation of 1.4 meV, which is four spacings of the lower half of the modes. The modes have Bose–Einstein statistics, and the structure is frozen at every temperature. Anharmonicity, the long free paths of sound waves, any electrons' heat and a film's interfaces are left out.", "known_error": "It usually reads low, and it failed its check on films. For about 55 bulk oxide glasses at room temperature, it gave a median 0.8 of the measured value, and 0.65 to 1.1 for eight in ten. About a quarter of those were measured as diffusivities, which we multiplied by our own heat capacities. For 19 oxide and nitride films the median was 0.8 too, but that range was 0.5 to 1.6, and it predicted the changes between one laboratory's films no better than assuming none. In–Zn and In–Ga–Zn oxides read 0.45 to 0.75, and no oxide of Hf or Zr could be checked. Other temperatures are nearly unchecked, and the cold values can be much lower still, as Si₃N₄'s was at 100 K.", "at_300_k_w_per_m_k": 1.24, "along_x_y_and_z_at_300_k_w_per_m_k": [1.33, 1.18, 1.21], "by_temperature_w_per_m_k": {"100 K": 0.463, "150 K": 0.74, "200 K": 0.958, "250 K": 1.12, "300 K": 1.24, "400 K": 1.4, "500 K": 1.49, "600 K": 1.54}}, "dielectric_response": {"method": "Perturbation theory in r²SCAN+rVV10 by our DFT code, on a shifted 2×2×2 mesh, with the ions' part from the harmonic modes at Γ. One soft mode can dominate that part in a cell.", "known_error": "These weren't themselves checked against measurements. In 356 oxide cells both constants were a median 2% above those of a method in VASP, whose static constant erred by about 25% against measured oxides. That one was 1.6 to 1.8 times too high for five of nine films with much La or Zr, and only 0.4 to 0.6 of the four highest measured constants, those of Nb₂O₅, SrTa₂O₆, LaLuO₃ and a bismuth borate.", "electronic_dielectric_constant": 3.1, "static_dielectric_constant": 10.5, "mean_born_charges_e": {"Al": 2.82, "Hf": 4.5, "O": -1.95}}, "run_times": ["r²SCAN+rVV10 relaxation, perturbation theory with a field and Allen–Feldman sums in our DFT code (103 atoms): 431 s on 16 vCPUs (AMD EPYC)."]}